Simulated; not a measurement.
{"formula": "La8PdPt5", "space_group": "I-4", "property": "plasma frequency and Fermi velocity", "method": {"name": "r²SCAN", "program": "The DFT code and BoltzTraP2 26.3.1", "known_error": "In our tests on 28 metals, its plasma frequencies missed the measured ones by 13% in the median and were mostly too high, most of all in the magnets Fe and FeSn, at 1.7 and 2.6 times the measured."}, "notes": ["BoltzTraP2 interpolated the bands from 1437 irreducible k-points. The sums over the Fermi surface are at 300 K, without spin–orbit coupling. The plasma frequency is Drude's, unscreened. All electrons are taken to have one mean free path λ, which isn't calculated. Correlations that make electrons heavier are left out."], "values": {"plasma_frequency_eV": 1.78, "rms_fermi_velocity_1e5_m_per_s": 1.78, "resistivity_times_mean_free_path_1e-16_ohm_m2": 30.8, "lowest_plasma_frequency_eV": 1.76, "highest_plasma_frequency_eV": 1.79, "resistivity_times_mean_free_path_along_best_axis_1e-16_ohm_m2": 30.6, "resistivity_times_mean_free_path_along_worst_axis_1e-16_ohm_m2": 31.4}, "structure": {"cell": {"a": 9.173, "c": 9.129}, "sites": [["La", "8g", 0.0564, 0.3103, 0.9324], ["La", "8g", 0.0599, 0.1947, 0.3204], ["Pd", "2a", 0, 0, 0], ["Pt", "2c", 0, 0.5, 0.25], ["Pt", "8g", 0.1263, 0.2493, 0.6273]], "relaxed_in": "r²SCAN", "starting_structure": "a calculated one from the Alexandria database"}, "ground_state": {"method": "r²SCAN", "program": "dft", "energy_above_hull_meV_per_atom": 16, "magnetic_order": "none"}, "notes_on_the_results": {"notes": ["The plasma frequency is 1.79 eV in the ab plane and 1.76 along c, with a root mean square of 1.78. On their own k-mesh, these sums have 1.06 states per eV and atom at the Fermi level.", "The resistivity times λ is 30.6 × 10⁻¹⁶ Ω m² in the ab plane and 31.4 along c, with a harmonic mean of 30.8."]}, "run_times": {"this_property": ["r²SCAN single point with band energies, 10 runs (14 atoms, 108 k-points): from 20 s (bands at 32 k-points) to 2.2 min (bands at 719 k-points) on 16 vCPUs (AMD EPYC), summing to 15 min.", "BoltzTraP2, band interpolation and Boltzmann transport, 5 runs (14 atoms): from 5 s (9 bands, 32 irreducible k-points) to 15 s (10 bands, 1,437 irreducible k-points) on 4 vCPUs (AMD EPYC), summing to 38 s.", "Together these used 4.1 vCPU-hours."]}}